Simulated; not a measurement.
{"formula": "CrTiIrO6", "space_group": "P4_2nm", "property": "band gap", "method": {"name": "HSE06, without phonons or spin–orbit coupling", "program": "dft", "known_error": "In our tests on 44 magnetic insulators of 3d metals, HSE06 missed the measured gap, mostly an edge of absorption, by 0.7 eV on average, and was usually too wide."}, "notes": ["The least direct gap is taken within one spin.", "HSE06's band edges were sought on its k-mesh, at points where the ground state's bands lie at or near their edges, and where its own levels pointed to a narrower gap. So a place that symmetry doesn't fix is usually taken from those bands, and is only rough.", "HSE06 with spin–orbit coupling isn't set up here for magnets.", "Spin–orbit coupling, which is left out, may change this gap.", "An atomic sphere holds only a third to three quarters of a 4d or 5d ion's spin.", "Coordinates of k are in the reciprocal axes of the conventional cell.", "The remaining notes are on the crystal's structure and ground state.", "The ground state's two gaps alone don't show whether spin–orbit coupling has inverted the bands.", "The magnetic orders were compared without spin–orbit coupling, which is strong on Ir, and can change which is lowest.", "r²SCAN+U can choose the wrong magnetic order, or give one to a crystal that really has none."], "caution": "Some of these results are doubtful; see the notes after them.", "structure": {"cell": {"a": 4.54, "c": 9.039}, "sites": [["Cr", "2a", 0, 0, 0], ["Ti", "2a", 0, 0, 0.3332], ["Ir", "2a", 0, 0, 0.6645], ["O", "4c", 0.1975, 0.1975, 0.4954], ["O", "4c", 0.1937, 0.1937, 0.8331], ["O", "4c", 0.1981, 0.1981, 0.1653]], "relaxed_in": "r²SCAN+U (U = 1 eV on Cr and 1.4 eV on Ti)", "starting_structure": "a calculated one from the Alexandria database"}, "values": {"band_gap_eV": 0.85, "gap_type": "indirect", "valence_top_at": "near k = (0.5, 0.5, 0.08)", "conduction_bottom_at": "near k = (0.24, 0.24, 0)", "least_direct_gap_eV": 0.97, "least_direct_gap_at": "near k = (0.28, 0.28, 0)", "band_gap_with_spin_orbit_eV": null, "sizes_of_the_largest_moments_within_atomic_spheres_μB": {"Cr": 2.34, "Ir": 0.8, "O": 0.12}}, "ground_state": {"method": "r²SCAN+U", "program": "dft", "energy_above_hull_meV_per_atom": 40, "band_gap_eV": 0.1, "band_gap_with_spin_orbit_eV": 0.16, "magnetic_order": "ferrimagnetic"}, "notes_on_the_results": {"notes": ["Both edges belong to the majority spin.", "HSE06 can hold up moments and open a false gap in a compound of a 4d or 5d metal that is really a metal, as many ruthenates and molybdates are."]}, "run_times": {"this_property": ["HSE06 single point with band energies, 4 runs (18 atoms, 75 k-points, spin-polarised): from 80 s (bands at 10 k-points) to 2.8 min (bands at 12 k-points) on 16 vCPUs (Intel Xeon), summing to 8.1 min.", "PBEsol+U single point, 6 runs (18 atoms, 18 k-points, spin-polarised): 11 to 17 s each on 4 vCPUs (Intel Xeon), summing to 84 s.", "PBEsol+U search for the lowest filling of the orbitals (18 atoms, 18 k-points, spin-polarised, light settings): 26 s on 4 vCPUs (Intel Xeon).", "Together these used 2.3 vCPU-hours."]}}